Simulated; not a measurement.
{"formula": "Hf2O(PO4)2", "space_group": "C2/m", "property": "surface energy and band edges", "of": {"face": "(0 0 1)", "termination": "HfO3, with OP at 0.45 Å beneath it as cut"}, "method": {"name": "r²SCAN on a slab, with HSE06 for the band edges that are marked so", "program": "dft", "known_error": "In our tests on ten faces, ionisation energies were on average 0.4 eV off in HSE06 and 0.8 in r²SCAN, and up to 1.1 and 1.7 too low (MgO), and seven faces' affinities 0.3 and 0.4 eV off on average, and up to 0.9 and 1.2; the surface energy is untested."}, "notes": ["The band edges are the crystal's own, and leave out the face's states in the gap.", "The cut breaks 8.9 Hf–O (2.12 to 2.14 Å) bonds per nm², for the two new faces together.", "The slab is bare and stoichiometric. A learned potential (PET-OMat) chose its cut and starting positions, from which r²SCAN relaxed it, with its middle held. A reconstruction may have been missed.", "The values leave out spin–orbit coupling.", "The remaining notes are on the crystal's structure and ground state.", "The gap in r²SCAN is typically 20 to 30% too narrow, by our tests."], "structure": {"cell": {"a": 13.692, "b": 6.59, "c": 10.075, "beta": 131.69}, "sites": [["Hf", "4i", 0.0571, 0, 0.4028], ["Hf", "4i", 0.3158, 0, 0.8649], ["P", "4i", 0.1698, 0, 0.0427], ["P", "4i", 0.4075, 0, 0.6639], ["O", "4i", 0.0327, 0, 0.8566], ["O", "4i", 0.1142, 0, 0.6565], ["O", "4i", 0.2667, 0, 0.5963], ["O", "4i", 0.2732, 0, 0.025], ["O", "4i", 0.4847, 0, 0.8668], ["O", "8j", 0.0696, 0.3108, 0.3965], ["O", "8j", 0.1849, 0.1899, 0.1422]], "relaxed_in": "r²SCAN", "starting_structure": "a calculated one from the Materials Project", "slab": {"atoms": 78, "thickness_A": 22.6, "surface_cell": {"a": 6.59, "b": 7.6, "gamma": 115.7}}}, "values": {"surface_energy_J_per_m2": 0.9, "ionisation_energy_eV": 6.7, "electron_affinity_eV": 1.13, "ionisation_energy_hse06_eV": 7.47, "electron_affinity_hse06_eV": 0.7, "gap_at_face_eV": 4.99, "empty_surface_states_below_conduction_bottom_eV": 0.58, "tensile_surface_stress_averaged_over_directions_N_per_m": 1.0, "outer_atoms_move_out_from_slab_middle_A": {"O": {"least": -0.07, "greatest": 0.12}, "Hf": -0.32}}, "ground_state": {"method": "r²SCAN", "program": "dft", "energy_above_hull_meV_per_atom": 0, "magnetic_order": "none"}, "run_times": {"this_property": ["The learned potential PET-OMat, first guess at the structure, which DFT may not use (26 atoms): 13 s on 4 vCPUs (AMD EPYC).", "The learned potential PET-OMat, screening and relaxations of candidate slabs, 4 runs: from 2.9 min (at most 128 atoms, 1 face) to 20 min (at most 128 atoms, 13 faces) on 16 vCPUs (AMD EPYC), summing to 38 min.", "r²SCAN relaxation in a fixed cell, 6 runs (cell with vacuum): from 24 s (52 atoms, 9 k-points, 5 steps) to 59 s (78 atoms, 9 k-points, 10 steps) on 16 vCPUs (AMD EPYC), summing to 4.1 min.", "r²SCAN single point, 9 runs: from 10 s (26 atoms, 4×4×4 k-mesh) to 56 s (104 atoms, 8 k-points, cell with vacuum) on 16 vCPUs (AMD EPYC), summing to 4.0 min.", "r²SCAN single point, 3 runs: from 26 s (26 atoms, 40 k-points) to 35 s (52 atoms, 4 k-points, cell with vacuum) on 4 vCPUs (AMD EPYC), summing to 91 s.", "r²SCAN single point with band energies, 3 runs (cell with vacuum): from 61 s (78 atoms, 16 k-points, bands at 13 k-points) to 1.9 min (104 atoms, 8 k-points, bands at 14 k-points) on 16 vCPUs (AMD EPYC), summing to 4.2 min.", "r²SCAN single point with band energies, 2 runs (26 atoms, bands at 1 k-point): 14 s (18 k-points) and 14 s (24 k-points) on 4 vCPUs (AMD EPYC).", "HSE06 single point with band energies (26 atoms, 18 k-points, bands at 4 k-points): 32 s on 16 vCPUs (AMD EPYC).", "HSE06 single point, 3 runs (4 k-points, cell with vacuum): from 43 s (52 atoms) to 85 s (78 atoms) on 16 vCPUs (AMD EPYC), summing to 2.9 min.", "Together these used 15 vCPU-hours.", "These runs were for 3 cuts of its faces together."]}}